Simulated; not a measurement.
{"formula": "SrHfO3", "space_group": "Pnma", "property": "relaxed structure and ground state", "method": {"name": "r²SCAN+D3", "program": "dft", "in_general": "The crystal is relaxed with density functional theory in a plane-wave PAW code, using r²SCAN+D3, with spin. That is r²SCAN, a meta-GGA functional, with the D3(BJ) correction for dispersion forces. DFT starts from a learned potential's guess (PET-MAD or PET-OMat) where that lies near the starting structure, and from the starting structure too where the guess goes far. A few collinear magnetic orders are tried wherever a moment survives, and the relaxation keeps the starting symmetry unless such an order lowers it. All this is at 0 K, for perfectly ordered crystals, without zero-point energy, spin–orbit coupling or a Hubbard U. D3 adds an attraction between pairs of atoms, whose strength goes by their elements and their numbers of neighbours. It is used with Becke–Johnson damping and without its three-body term. D4 has one, but its pair terms differ too, since they depend on charges and have other fitted numbers. In the binding between layers, chains or molecules, that difference outweighed the triples in about half of 38 crystals that we compared. For some elements the pairs' strength can change abruptly with the number of neighbours, which put steps of up to 75 meV per atom in the energies of their measured crystals as we scaled the cells. Such steps turned up with Cr, Mn, Fe, Co, Ni, Ge, Mo, Tc, Ru, Pd, In, Sn, W, Re, Tl and Pb, though seldom with some of them."}, "values": {"volume_Å3_per_atom": 13.55, "density_g_per_cm3": 7.7, "formation_energy_eV_per_atom": -3.701, "band_gap_eV": 4.79, "least_direct_gap_eV": 4.79, "magnetic_order": "none"}, "structure": {"cell": {"a": 5.782, "b": 8.143, "c": 5.754}, "sites": [["Sr", "4c", 0.0266, 0.25, 0.4944], ["Hf", "4a", 0, 0, 0], ["O", "4c", 0.4847, 0.25, 0.5701], ["O", "8d", 0.2171, 0.5368, 0.717]], "relaxed_in": "r²SCAN+D3", "starting_structure": "a calculated one from the Materials Project", "before_relaxation": {"space_group": "Pnma", "cell": {"a": 5.777, "b": 8.141, "c": 5.761}, "sites": [["Sr", "4c", 0.0244, 0.25, 0.4948], ["Hf", "4a", 0, 0, 0], ["O", "4c", 0.4866, 0.25, 0.5663], ["O", "8d", 0.2193, 0.5348, 0.7193]]}}, "notes_on_the_results": {"notes": ["Relaxed SrHfO₃: space group Pnma, 20 atoms in the primitive cell, 13.55 Å³ per atom, 7.70 g/cm³", "Neighbours: Sr has 10 O at 2.52 to 3.26 Å [2 more O at 3.38 Å]. Hf has 6 O at 2.08 Å [HfO₆ octahedron]. O1 has 2 Hf at 2.08 Å (157° apart) and 4 Sr (2 at 2.52 to 2.68 and 2 at 3.16 to 3.26 Å). O2 has 2 Hf at 2.08 Å (158° apart) and 3 Sr (1 at 2.55, 1 at 2.79 and 1 at 2.88 Å). The shortest Sr–Hf distance is 3.41 Å.", "Formation energy: −3.701 eV per atom, from fcc Sr (space group Fm-3m, ferromagnetic in r²SCAN+D3, unlike the real metal; the moments lower it by about 8 meV per atom), hcp Hf (space group P6_3/mmc) and O₂ molecules.", "Magnetism: no moments survive from a start with parallel spins.", "Band gap (r²SCAN+D3): 4.79 eV, direct, at Γ."]}, "run_times": {"this_calculation": ["r²SCAN+D3 single point, 2 runs (20 atoms): 15 s (36 k-points, spin-polarised) and 16 s (150 k-points) on 4 vCPUs (AMD EPYC).", "r²SCAN+D3 relaxation (20 atoms, 36 k-points, 5 steps): 23 s on 4 vCPUs (AMD EPYC).", "r²SCAN+D3 single point with band energies (20 atoms, 36 k-points, bands at 72 k-points): 11 s on 16 vCPUs (Intel Xeon).", "r²SCAN+D3 single point with band energies (20 atoms, 36 k-points, bands at 11 k-points): 11 s on 4 vCPUs (AMD EPYC).", "s-dftd3, D3 dispersion energies at several volumes (20 atoms): 2 s on 4 vCPUs (AMD EPYC).", "Together these used 7.4 vCPU-minutes."]}}